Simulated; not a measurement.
{"subject": "Segregation of Zn in place of Rh to the Σ3 (112)[1-10] symmetric tilt boundary of RhAl (CsCl type)", "series": ["Guests in place of Rh at the Σ3 (112)[1-10] symmetric tilt boundary of RhAl (CsCl type), in which the guest changes", "Zn in place of Rh at the grain boundaries of RhAl (CsCl type), in which the boundary changes"], "method": "Plane-wave PAW r²SCAN, at a cutoff of 450 eV, with no spin–orbit coupling, zero-point energy or entropy. The periodic cell has 192 sites and one guest for every 0.87 nm² of the boundary, 9.9 Å from its images. Its size is fixed, and its second boundary, whose atoms are held, is 14.8 Å away. The learned potential PET-MAD proposed forms at the boundary from 30 starts. r²SCAN relaxed 3 of those forms, mostly the likeliest to be lowest. The perfect crystal, in a cell of 128 sites, was searched likewise. Throughout, the perfect crystal included, the guest replaces one Rh atom. It may prefer another sort of site, which isn't compared here. A guest beside a vacancy wasn't tried, and a large one may lie lower there. Relaxations ran to 0.015 eV/Å, looser than the program's default, on 4 k-points with a Gaussian smearing of 0.25 eV. Each energy is a single point on 22 k-points, at a smearing of 0.15 eV, with a search for lower electronic states, extrapolated to no smearing. In those the program solves a few k-points and interpolates to the rest, which isn't its default, and the search's trials take a coarser mesh. The other cells' meshes are about as dense. The other methods are such single points on r²SCAN's lowest structures, scaled to their own volume of RhAl: PBEsol (360 eV, lengths × 0.9977) and RPBE (360 eV, lengths × 1.0142). Neighbours are an element's atoms up to 1.25 times as far as its nearest. A segregation energy is a form's energy less that of the guest's lowest form in the perfect crystal, so a negative one means that the boundary binds it. Whether the guest would dissolve or precipitate isn't tested.", "known_errors": "In our tests on 6 cases in conducting compounds, twice the area moved the lowest segregation energy by 0.03 eV on average (3% of the mean size, and at most 0.05 eV), and the change in the work of separation by 0.02 eV on average (2% of the mean size, and at most 0.03 eV). Harder searches on other potentials found a form over 0.05 eV lower, in the bulk or at the boundary, in 1 of 20 random cases, and on the faces in 1 of 20. The wider cells were of NiAl, RuAl and TiN, the searches were in those, ZrN and TaN, and neither had a silicide or an antisite.", "lab_check": "Too few measurements could be compared to pass or fail our segregation energies in conducting compounds. Against the only one, a loosely measured free energy in NiAl, r²SCAN bound the guest too strongly, by 438% of the measured size.", "clean_boundary": {"method": "r²SCAN", "crystal": "CsCl type", "sigma": 3, "disorientation_deg": 60.0, "energy_J_m2": 0.646, "excess_volume_A": 0.18, "work_of_separation_J_m2": 3.93, "roomiest_hole_radius_A": 1.9, "roomiest_hole_radius_in_the_bulk_A": 1.67, "repeat_in_coincidence_cells": 1, "found_by": "A search of 1,212 trials on interatomic potentials, ranked by the learned PET-MAD, varied the grains' slide, the boundary's number of atoms and its repeat, at the crystal's composition. r²SCAN relaxed the lowest candidates, and this is the lowest of those that ended soundly, or the simplest that ties with it."}, "in_the_perfect_crystal": [{"form": "in place of Rh", "r²SCAN": {"site_without_the_guest": {"neighbours": "8 Al at a mean 2.58 Å and 6 Rh at a mean 2.98 Å", "Voronoi_volume_A3": 13.2}, "guest_to_neighbours_A": {"Al": [2.61, 2.61, 2.61, 2.61, 2.61, 2.61, 2.61, 2.61], "Rh": [2.96, 2.96, 2.96, 2.96, 2.96, 2.96]}, "guest_Voronoi_volume_A3": 13.5, "largest_move_of_the_host_A": 0.03, "guest_Bader_charge_e": -0.51}}], "at_the_boundary": [{"form": "in place of Rh, 1.4 Å from the plane", "such_places_per_nm2": 9.2, "r²SCAN": {"site_without_the_guest": {"neighbours": "7 Al at a mean 2.58 Å and 6 Rh at a mean 2.95 Å", "Voronoi_volume_A3": 13.7}, "guest_to_neighbours_A": {"Rh": [2.56, 2.94, 2.94, 3.0, 3.01, 3.01], "Al": [2.63, 2.64, 2.64, 2.64, 2.67, 2.68, 2.68]}, "guest_Voronoi_volume_A3": 14.2, "largest_move_of_the_host_A": 0.1, "guest_Bader_charge_e": -0.3, "segregation_energy_eV": -1.09}}, {"form": "in place of Rh, on the plane (the roomiest site)", "such_places_per_nm2": 4.6, "r²SCAN": {"site_without_the_guest": {"neighbours": "8 Al at a mean 2.62 Å and 6 Rh at a mean 3.04 Å", "Voronoi_volume_A3": 14.0}, "guest_to_neighbours_A": {"Al": [2.55, 2.68, 2.68, 2.73, 2.77, 2.77, 2.77, 2.77], "Rh": [2.91, 2.91, 2.91, 2.91, 3.07, 3.07]}, "guest_Voronoi_volume_A3": 14.7, "largest_move_of_the_host_A": 0.1, "guest_Bader_charge_e": -0.35, "segregation_energy_eV": -0.41}}, {"form": "in place of Rh, 2.5 Å from the plane (the tightest site)", "such_places_per_nm2": 9.2, "r²SCAN": {"site_without_the_guest": {"neighbours": "8 Al at a mean 2.58 Å and 6 Rh at a mean 2.98 Å", "Voronoi_volume_A3": 13.3}, "guest_to_neighbours_A": {"Al": [2.6, 2.6, 2.61, 2.64, 2.64, 2.65, 2.65, 2.69], "Rh": [2.84, 2.84, 3.0, 3.02, 3.02, 3.05]}, "guest_Voronoi_volume_A3": 13.7, "largest_move_of_the_host_A": 0.09, "guest_Bader_charge_e": -0.4, "segregation_energy_eV": -0.13}}], "lowest_form": {"segregation_energy_eV": {"r²SCAN": -1.09, "PBEsol": -1.03, "RPBE": -1.0}, "agreement": "The methods agree on the sign. In r²SCAN, PBEsol and RPBE the boundary binds the guest. They span 0.09 eV, or 8% of the largest."}, "cohesion": {"method": "The cell is parted at the weakest cut that was found for the clean boundary (others may be as weak) by 13 Å of vacuum, with a dipole correction, and relaxed. The change in the work of separation is the guest's energy on the faces less that in its lowest form at the boundary (Rice and Wang's measure), so a positive one strengthens it and a negative one embrittles it. This is ideal brittle parting, with no plasticity, and it matters only as far as the guest gathers there. r²SCAN relaxed 3 of the potential's forms on the faces.", "lab_check": "Too few measurements could be compared to pass or fail our changes to cohesion in conducting compounds. r²SCAN had the right sign for 0 of 2 guests that mechanical tests find to strengthen NiAl's boundaries, or for 2 of 2 with the guest left where the cut finds it. No other compound was checked.", "with_the_guest_in_its_lowest_form_on_or_just_under_either_face": {"form": "1.1 Å beyond the outermost plane of a face that ends in Al and Rh, with one Rh site left empty on the other face", "r²SCAN": {"site_without_the_guest": {"neighbours": "5 Al at a mean 2.50 Å and 3 Rh at a mean 2.93 Å"}, "guest_to_neighbours_A": {"Rh": [2.5, 2.5, 2.57], "Al": [2.72, 3.09, 3.09]}, "largest_move_of_the_host_A": 0.21, "guest_Bader_charge_e": 0.23, "change_in_work_function_eV": -0.11, "segregation_energy_eV": -2.32}, "change_in_work_of_separation_eV_per_guest": {"r²SCAN": -1.23, "PBEsol": -1.31, "RPBE": -1.13}, "at_this_coverage": {"r²SCAN": {"J_m2": -0.23, "percent_of_the_clean_work": -5.8}}, "agreement": "The methods agree on the sign. In r²SCAN, PBEsol and RPBE it lowers the work of separation of the boundary. They span 0.18 eV, or 14% of the largest."}, "with_the_guest_left_where_that_cut_finds_it": "the same form"}, "structure": {"about": "The lowest form at the boundary, relaxed in r²SCAN, in Å, from the guest outwards. The boundary is normal to z.", "cell": [[8.425, 5.159, 0.0], [-8.425, 5.159, 0.0], [0.0, 0.0, 29.547]], "atoms": "Zn 0.00 0.00 0.00; Rh 0.00 0.02 2.56; Al 0.00 2.63 -0.08; Al 2.14 0.90 -1.24; Al 0.00 -0.84 -2.50; Al -2.14 0.90 -1.24; Al 0.00 -2.67 -0.09; Al -2.19 -0.86 1.29; Al 2.19 -0.86 1.29; Rh 2.06 -1.69 -1.24; Rh -2.06 -1.68 -1.24; Rh 0.00 1.72 -2.46; Rh -2.12 1.74 1.24; Rh 2.12 1.74 1.24; Al 0.00 -2.56 2.58; Al 0.00 2.59 2.59; Rh 4.21 0.02 -0.13; Rh -4.21 0.02 -0.13; Rh -2.10 -3.43 1.25; Rh 2.10 -3.43 1.25; Rh 2.11 3.45 -1.26; Rh -2.11 3.45 -1.26; Rh 0.00 -3.41 -2.53; Rh 2.10 0.03 -3.70; Rh -2.10 0.03 -3.70; Al 2.10 0.90 3.72; Al -2.10 0.90 3.72; Rh 2.10 -1.69 3.76; Rh -2.11 -1.69 3.76; Al 4.20 -2.58 -0.10; Al -4.20 -2.58 -0.09; Al 4.20 -0.84 -2.47; Al 2.10 -2.54 -3.69; Al -2.11 -2.54 -3.69; Al -4.21 -0.84 -2.47; Al 0.00 4.32 -2.48; Rh 4.23 0.04 2.64; Rh -4.23 0.04 2.64; Al 2.10 2.61 -3.69; Al -2.10 2.61 -3.69; Al 0.00 0.90 -4.91; Al 0.00 -0.81 4.96; Rh 0.00 -5.16 -0.13; Rh 0.00 -1.68 -4.93; Rh 4.22 1.75 -2.53; Rh -4.22 1.75 -2.53; Rh 0.00 1.76 5.01; Rh 2.10 3.47 3.77; Rh -2.11 3.47 3.77; Al 4.22 -2.56 2.59; Al -4.22 -2.56 2.60; Rh 0.00 -5.13 2.63; Rh 0.00 3.47 -4.91; Rh 0.00 -3.38 5.03; Al -6.31 -0.85 1.26; Al 6.31 -0.84 1.26; Al 6.31 0.89 -1.23; Al -6.31 0.89 -1.23; Al 0.00 -4.27 -4.93; Al 2.10 -0.82 -6.14; Al -2.11 -0.82 -6.14; Al 4.21 0.89 -4.92; Al -4.21 0.89 -4.92; Rh 2.10 0.05 6.20; Rh -2.11 0.05 6.20; Al 4.21 -0.81 4.98; Al -4.22 -0.81 4.98; Al 0.00 4.35 4.98; Rh 4.21 -1.68 -4.92; Rh -4.21 -1.68 -4.92; Rh 2.10 1.76 -6.13; Rh -2.11 1.76 -6.13; Rh 4.21 1.77 5.03; Rh -4.22 1.77 5.03; Al 2.10 -2.52 6.20; Al -2.11 -2.52 6.20; Al 2.10 2.63 6.20; Al -2.11 2.63 6.20; Rh 2.10 -3.40 -6.13; Rh 6.32 0.03 -3.70; Rh -2.11 -3.40 -6.13; Rh -6.32 0.03 -3.70; Rh 0.00 0.05 -7.34; Al 6.33 0.90 3.74; Al -6.33 0.90 3.74; Al 0.00 0.91 7.42; Rh 0.00 -1.66 7.42; Al 0.00 -2.53 -7.35; Al 0.00 2.63 -7.35; Rh 0.00 3.50 7.42; Rh 4.21 0.04 -7.34; Rh -4.22 0.04 -7.34; Al 0.00 -4.24 7.43; Al 4.21 0.91 7.43; Al -4.22 0.91 7.43; Rh 4.21 -1.66 7.43; Rh -4.22 -1.66 7.43; Al 4.21 -2.53 -7.35; Al -4.22 -2.53 -7.35; Al 6.32 -0.82 -6.13; Al -6.32 -0.82 -6.13; Rh 6.32 0.05 6.21; Rh -6.32 0.05 6.21; Al 2.10 0.91 -8.58; Al -2.11 0.91 -8.58; Al 2.10 -0.80 8.64; Al -2.11 -0.80 8.64; Rh 0.00 -5.12 -7.34; Rh 2.10 -1.66 -8.57; Rh -2.11 -1.66 -8.57; Rh 2.10 1.78 8.64; Rh -2.11 1.78 8.64; Rh 2.10 3.49 -8.56; Rh -2.11 3.49 -8.57; Rh 2.10 -3.38 8.64; Rh -2.11 -3.38 8.64; Al -0.01 -0.80 -9.79; Rh 0.00 0.06 9.85; Rh -0.01 1.78 -9.75; Al 0.00 -2.51 9.85; Al 0.00 2.64 9.85; Rh -0.01 -3.38 -9.75; Al 6.31 0.91 -8.58; Al 4.21 -0.80 -9.79; Al -4.22 -0.80 -9.79; Al -6.32 0.91 -8.58; Rh 4.21 0.06 9.85; Rh -4.22 0.06 9.85; Al -0.01 4.36 -9.79; Al 6.31 -0.80 8.64; Al -6.32 -0.80 8.64; Rh 4.21 1.78 -9.75; Rh -4.22 1.78 -9.75; Al 4.21 -2.51 9.85; Al -4.22 -2.51 9.85; Rh 0.00 -5.10 9.85; Rh 2.10 0.08 -11.01; Rh -2.11 0.08 -11.01; Al 2.10 0.92 11.08; Al -2.11 0.92 11.08; Rh 2.10 -1.65 11.07; Rh -2.11 -1.65 11.07; Al 2.10 -2.51 -11.04; Al -2.11 -2.51 -11.04; Al 2.10 2.65 -11.04; Al -2.11 2.65 -11.04; Rh 2.10 3.51 11.07; Rh -2.11 3.51 11.07; Al -0.01 0.96 -12.18; Rh -0.01 -1.64 -12.15; Al -0.01 -0.79 12.30; Rh -0.01 1.79 12.25; Rh -0.01 3.52 -12.15; Rh 6.31 0.08 -11.01; Rh -6.32 0.08 -11.01; Rh -0.01 -3.37 12.25; Al 6.31 0.92 11.08; Al -6.32 0.92 11.08; Al -0.01 -4.20 -12.18; Al 4.21 0.96 -12.18; Al -4.22 0.96 -12.18; Rh 4.21 -1.64 -12.15; Rh -4.22 -1.64 -12.15; Al 4.21 -0.79 12.30; Al -4.22 -0.79 12.30; Al -0.01 4.37 12.30; Rh 4.21 1.79 12.25; Rh -4.22 1.79 12.25; Rh 2.10 0.09 13.51; Rh -2.11 0.09 13.51; Al 2.10 -0.76 -13.52; Al -2.11 -0.76 -13.52; Rh 2.10 1.82 -13.52; Rh -2.11 1.82 -13.52; Al 2.10 -2.51 13.54; Al -2.11 -2.51 13.54; Al 2.10 2.65 13.54; Al -2.11 2.65 13.54; Rh 2.10 -3.34 -13.52; Rh -2.11 -3.34 -13.52; Al -0.01 0.96 14.68; Rh -0.01 -1.64 14.65; Rh 6.31 0.09 13.51; Rh -6.32 0.09 13.51; Al 6.31 -0.76 -13.52; Al -6.33 -0.76 -13.52; Rh -0.01 3.52 14.65; Al -0.01 -4.20 14.68; Al 4.21 0.96 14.68; Al -4.22 0.96 14.68; Rh 4.21 -1.64 14.65; Rh -4.22 -1.64 14.65"}, "run_times": ["relaxations with the learned potential PET-MAD, which propose the guest's sites, 3 runs (128 to 192 atoms): 74 to 102 s each on 16 vCPUs (AMD EPYC, Intel Xeon).", "r²SCAN relaxation, 7 runs (128 to 192 atoms): 104 to 1,044 s each on 8 vCPUs (AMD EPYC, Intel Xeon).", "r²SCAN single point, with a search for lower electronic states, in the DFT code (128 atoms): 32 s on one H100.", "r²SCAN single point, with a search for lower electronic states, in the DFT code, 5 runs (128 to 192 atoms): 679 to 1,412 s each on 16 vCPUs (AMD EPYC, Intel Xeon).", "PBEsol stresses of the perfect crystal, for its lattice, in the DFT code (2 atoms): 10 s on 16 vCPUs (AMD EPYC).", "PBEsol single point, with a search for lower electronic states, in the DFT code, 3 runs (128 to 192 atoms): 174 to 679 s each on 16 vCPUs (AMD EPYC, Intel Xeon).", "PBEsol single point, with a search for lower electronic states, in the DFT code, 3 runs (128 to 192 atoms): 21 to 28 s each on one H100.", "RPBE stresses of the perfect crystal, for its lattice, in the DFT code (2 atoms): 8 s on 16 vCPUs (AMD EPYC).", "RPBE single point, with a search for lower electronic states, in the DFT code, 3 runs (128 to 192 atoms): 98 to 606 s each on 16 vCPUs (AMD EPYC, Intel Xeon).", "RPBE single point, with a search for lower electronic states, in the DFT code, 2 runs (128 to 192 atoms): 17 to 28 s each on one H200.", "r²SCAN single point, with a search for lower electronic states, in the DFT code, 2 runs (192 atoms): 46 to 66 s each on one H200.", "r²SCAN relaxation (192 atoms): 16 s on one H100.", "r²SCAN relaxation, 4 runs (192 atoms): 296 to 1,057 s each on 16 vCPUs (AMD EPYC, Intel Xeon, Intel Xeon 6975P-C).", "RPBE single point, with a search for lower electronic states, in the DFT code (192 atoms): 38 s on one H100."]}